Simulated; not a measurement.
{"formula": "SrZnAsF", "space_group": "P4/nmm", "property": "point defect", "of": {"defect": "F vacancy"}, "method": {"name": "HSE06 supercell at one k-point, with the atoms held where r²SCAN left them after a search in PBEsol, and corrected for its size", "program": "VASP 6.6.1, with our DFT code for the band gap and the permittivities, and pydefect 0.10.1 for the correction", "known_error": "Seven anion vacancies' levels were 0.5 eV from measured ones on average."}, "notes": ["Charges from +1 to −1 were calculated, in a supercell of 64 atoms whose images lie 11.6 Å apart. There, at one mean-value k-point, away from Γ, VASP relaxed five defect structures with PBEsol, and then, with r²SCAN, the best at each charge that the defect held. A relaxation stops, often at its first step in the second functional, once it is predicted to gain under 4 meV more in the first or 8 meV in the second, and that gain is counted. One that runs out of steps may have up to 50 meV left. The size correction (after Kumagai and Oba) uses a static permittivity of 13.1 to 17.0 by axis."], "caution": "Some of these results are doubtful; see the notes after them.", "values": {"host_band_gap_eV": 1.5, "stable_charges": [1, 0], "transition_levels": [{"charges": "+1/0", "above_valence_band_eV": null, "below_conduction_band_eV": null}]}, "structure": {"origin_choice": 2, "cell": {"a": 4.099, "c": 9.124}, "sites": [["Sr", "2c", 0.25, 0.25, 0.3468], ["Zn", "2a", 0.75, 0.25, 0], ["As", "2c", 0.25, 0.25, 0.8318], ["F", "2b", 0.75, 0.25, 0.5]], "relaxed_in": "r²SCAN", "starting_structure": "a calculated one from the Materials Project"}, "ground_state": {"method": "r²SCAN", "program": "our DFT code", "energy_above_hull_meV_per_atom": 0, "magnetic_order": "none"}, "notes_on_the_results": {"notes": ["VASP then ran HSE06 on two of the defect's structures and on the perfect cell, with the atoms held. Those are the states that were stable in r²SCAN or might become so, and the hybrid hasn't tested any other charge. The valence-band top is the perfect cell's highest level, moved by r²SCAN's step from its k-point to the true top, and the gap of 1.5 eV is HSE06's by our DFT code.", "A carrier that is widely spread in r²SCAN isn't shown to be localised in the hybrid. In so small a cell its exchange with itself and the size correction then make its level too deep, so that isn't settled.", "As the Fermi level rises through the gap, the defect's charge goes from +1 to 0. (+1/0) isn't settled, and came out 1.31 eV above the valence-band top and 0.19 eV below the conduction-band bottom. No negative state was found to be stable in the gap.", "Counting from the valence-band top, the study from r²SCAN's energies, in the same gap, has (+1/0) at 1.45 eV.", "At a charge of +1, its 4 nearest Sr (at first 2.48 Å away) move about 0.2 Å outwards, and its 4 nearest F (at first 2.90 Å away) move about 0.15 Å inwards. At a charge of 0, with one unpaired electron and 65% of the atoms' spin on four Sr, its 4 nearest Sr (at first 2.48 Å away) move about 0.05 Å outwards, and its 4 nearest F (at first 2.90 Å away) move by under 0.05 Å on average.", "The remaining notes are on the crystal's structure and ground state.", "At its size, the gap in r²SCAN is typically 20 to 40% too narrow, by our tests, and can be under half the real one."]}, "run_times": {"this_property": ["Our DFT code, r²SCAN single point (8 atoms, 64 k-points): 6 s on 4 vCPUs (AMD EPYC).", "Our DFT code, HSE06 single point (8 atoms, 147 k-points): 24 s on 16 vCPUs (AMD EPYC).", "Our DFT code, r²SCAN single point with band energies (8 atoms, 128 k-points, bands at 4 k-points): 12 s on 4 vCPUs (Intel Xeon).", "Our DFT code, r²SCAN DFPT Γ-point phonons, permittivity and Born charges with their ground state (8 atoms, 144 k-points, 1,152-point k-mesh for the density and further k-points of its own for the field's response): 74 s on 16 vCPUs (AMD EPYC).", "pydefect, finite-size charge corrections, 5 runs: 2 to 3 s each on 4 vCPUs, summing to 13 s.", "Its runs, timed or not, include those on the perfect crystal, and the semilocal search for the defect's structures."]}}